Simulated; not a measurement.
{"formula": "Ca2RhTiO6", "space_group": "P2_1/c", "property": "phonon spectrum", "method": {"name": "harmonic phonons by finite displacements in r²SCAN", "program": "The DFT code for the forces and phonopy 4.13 for the interpolation, with our own scripts for the force constants and sums", "known_error": "In our tests on crystals that r²SCAN makes magnetic metals, the highest optical frequency at Γ, without any longitudinal shift, was typically 4% from the measured one and at worst 19% (12 crystals), but it gave a stable ferromagnet (hcp Co) a large imaginary mode in two programs."}, "notes": ["The force constants are from frozen waves at 8 distinct wavevectors, on a superlattice that is at least 10 Å across.", "The electrons are smeared by 0.15 eV, which weakens any anomaly that comes from the Fermi surface.", "The sums over the modes are given whether or not the crystal survives to each temperature, and leave out anharmonicity, thermal expansion, the electrons' part and the spins' part.", "The k-points can move a metal's low modes far: in our tests a denser mesh raised one by half in one metal, and made a large imaginary one real in another.", "The spectrum is that of this magnetic state, and weak moments that the real metal lacks could hide an instability.", "An instability that the Fermi surface causes between the calculated wavevectors could be missed, as could a weak one to a uniform strain.", "The Debye temperature is that of a Debye spectrum with the same mean frequency, and can lie far from the usual one, which rests on the sound waves.", "The dispersion's lines are in the reciprocal axes of the conventional cell, and run from Γ up to the wave that doubles the primitive cell. A point with * is interpolated, which is least sure for the lowest branches, and can make a real mode imaginary.", "Wavevectors q are in the reciprocal axes of the conventional cell.", "The remaining notes are on the crystal's structure and ground state.", "Without a U, r²SCAN can turn an insulating oxide or halide with moments into a metal.", "r²SCAN can give a metal moments that are too large, or that the real one lacks, and can choose the wrong order."], "caution": "Some of these results are doubtful; see the notes after them.", "values": {"has_imaginary_modes": false, "highest_frequency_cm-1": 770, "optical_frequencies_at_gamma_cm-1": [122, 146, 154, 157, 162, 168, 172, 173, 188, 193, 199, 201, 204, 206, 212, 222, 233, 250, 254, 273, 274, 281, 282, 293, 308, 312, 316, 316, 320, 325, 328, 341, 345, 354, 370, 382, 388, 398, 413, 416, 418, 424, 424, 441, 450, 493, 527, 531, 542, 549, 554, 554, 556, 556, 562, 747, 770], "frequencies_at_zone_boundary_cm-1": {"q = (0, 0, 1/2)": [85, 85, 94, 94, 155, 155, 158, 158, 171, 171, 186, 186, 192, 192, 204, 204, 214, 214, 232, 232, 246, 246, 251, 251, 278, 278, 291, 291, 315, 315, 319, 319, 338, 338, 340, 340, 365, 365, 380, 380, 400, 400, 412, 412, 430, 430, 441, 441, 520, 520, 537, 537, 545, 545, 558, 558, 582, 582, 764, 764], "q = (1/2, 1/2, 1/2)": [102, 102, 129, 129, 139, 139, 159, 159, 164, 164, 166, 166, 184, 184, 186, 186, 196, 196, 239, 239, 257, 257, 265, 265, 282, 282, 302, 302, 305, 305, 320, 320, 346, 346, 353, 353, 363, 363, 386, 386, 401, 401, 417, 417, 433, 433, 449, 449, 520, 520, 532, 532, 550, 550, 551, 551, 556, 556, 749, 749], "q = (1/2, 0, 0)": [105, 115, 120, 136, 137, 139, 145, 155, 162, 167, 176, 180, 200, 210, 214, 228, 230, 235, 241, 246, 249, 253, 254, 255, 261, 279, 279, 282, 289, 296, 306, 317, 319, 336, 341, 348, 349, 369, 370, 373, 386, 390, 398, 405, 414, 415, 459, 470, 517, 524, 540, 551, 570, 572, 572, 573, 584, 585, 766, 766], "q = (0, 1/2, 0)": [114, 114, 124, 124, 139, 139, 152, 152, 166, 166, 172, 172, 193, 193, 212, 212, 221, 221, 232, 232, 255, 255, 275, 275, 276, 276, 284, 284, 309, 309, 322, 322, 332, 332, 342, 342, 354, 354, 368, 368, 396, 396, 412, 412, 433, 433, 453, 453, 521, 521, 535, 535, 558, 558, 568, 568, 575, 575, 761, 761], "q = (1/2, 0, 1/2)": [116, 116, 118, 118, 137, 137, 149, 149, 166, 166, 172, 172, 209, 209, 212, 212, 220, 220, 229, 229, 244, 244, 262, 262, 278, 278, 292, 292, 301, 301, 326, 326, 327, 327, 348, 348, 364, 364, 370, 370, 389, 389, 398, 398, 441, 441, 454, 454, 522, 522, 549, 549, 555, 555, 570, 570, 579, 579, 761, 761], "q = (0, 1/2, 1/2)": [118, 118, 123, 123, 134, 134, 144, 144, 162, 162, 183, 183, 216, 216, 222, 222, 234, 234, 244, 244, 254, 254, 262, 262, 272, 272, 286, 286, 289, 289, 302, 302, 335, 335, 336, 336, 360, 360, 372, 372, 392, 392, 403, 403, 424, 424, 460, 460, 522, 522, 538, 538, 563, 563, 573, 573, 581, 581, 766, 766], "q = (1/2, 1/2, 0)": [121, 121, 126, 126, 138, 138, 145, 145, 157, 157, 160, 160, 188, 188, 193, 193, 227, 227, 243, 243, 244, 244, 272, 272, 287, 287, 302, 302, 310, 310, 313, 313, 335, 335, 344, 344, 365, 365, 377, 377, 392, 392, 404, 404, 434, 434, 457, 457, 527, 527, 538, 538, 552, 552, 567, 567, 573, 573, 752, 752]}, "dispersion_cm-1": {"(ζ, 0, 0)": {"ζ = 0": [0, 0, 0, 122, 146, 154, 157, 162, 168, 172, 173, 188, 193, 199, 201, 204, 206, 212, 222, 233, 250, 254, 273, 274, 281, 282, 293, 308, 312, 316, 316, 320, 325, 328, 341, 345, 354, 370, 382, 388, 398, 413, 416, 418, 424, 425, 441, 450, 493, 527, 531, 542, 549, 554, 554, 556, 556, 562, 747, 770], "ζ = 1/4*": [80, 86, 115, 137, 139, 146, 150, 158, 165, 166, 175, 185, 186, 193, 207, 210, 211, 223, 227, 230, 236, 256, 259, 275, 277, 281, 289, 298, 307, 309, 312, 320, 332, 336, 349, 351, 351, 369, 371, 379, 380, 397, 400, 417, 419, 436, 440, 457, 509, 529, 539, 547, 548, 559, 564, 566, 572, 578, 756, 768], "ζ = 1/2": [105, 115, 120, 136, 137, 139, 145, 155, 162, 167, 176, 180, 200, 210, 214, 228, 230, 235, 241, 246, 249, 253, 254, 255, 261, 279, 279, 282, 289, 296, 306, 317, 319, 336, 341, 348, 349, 369, 370, 373, 386, 390, 398, 405, 414, 415, 459, 470, 517, 524, 540, 551, 570, 572, 572, 573, 584, 585, 766, 766]}, "(0, ζ, 0)": {"ζ = 0": [0, 0, 0, 122, 146, 154, 157, 162, 168, 172, 173, 188, 193, 199, 201, 204, 206, 212, 222, 233, 250, 254, 273, 274, 281, 282, 293, 308, 312, 316, 316, 320, 325, 328, 341, 345, 354, 370, 382, 388, 398, 413, 416, 418, 424, 425, 441, 450, 493, 527, 531, 542, 549, 554, 554, 556, 556, 562, 747, 770], "ζ = 1/4*": [66, 69, 111, 135, 135, 144, 149, 160, 168, 175, 177, 178, 182, 191, 205, 206, 209, 218, 225, 240, 241, 259, 272, 274, 280, 290, 294, 299, 305, 320, 322, 323, 326, 329, 336, 336, 352, 372, 376, 378, 399, 405, 407, 412, 423, 440, 448, 449, 508, 525, 535, 538, 547, 556, 557, 564, 567, 574, 750, 768], "ζ = 1/2": [114, 114, 124, 124, 139, 139, 152, 152, 166, 166, 172, 172, 193, 193, 212, 212, 221, 221, 232, 232, 255, 255, 275, 275, 276, 276, 284, 284, 309, 309, 322, 322, 332, 332, 342, 342, 354, 354, 368, 368, 396, 396, 412, 412, 433, 433, 453, 453, 521, 521, 535, 535, 558, 558, 568, 568, 575, 575, 761, 761]}, "(0, 0, ζ)": {"ζ = 0": [0, 0, 0, 122, 146, 154, 157, 162, 168, 172, 173, 188, 193, 199, 201, 204, 206, 212, 222, 233, 250, 254, 273, 274, 281, 282, 293, 308, 312, 316, 316, 320, 325, 328, 341, 345, 354, 370, 382, 388, 398, 413, 416, 418, 424, 425, 441, 450, 493, 527, 531, 542, 549, 554, 554, 556, 556, 562, 747, 770], "ζ = 1/4*": [45, 50, 90, 113, 128, 153, 159, 164, 166, 180, 185, 192, 193, 198, 203, 204, 209, 210, 225, 229, 240, 246, 263, 276, 281, 285, 290, 294, 306, 309, 322, 326, 327, 337, 341, 343, 356, 374, 380, 384, 391, 412, 413, 420, 424, 432, 434, 447, 503, 529, 529, 545, 545, 548, 555, 557, 570, 575, 753, 769], "ζ = 1/2": [85, 85, 94, 94, 155, 155, 158, 158, 171, 171, 186, 186, 192, 192, 204, 204, 214, 214, 232, 232, 246, 246, 251, 251, 278, 278, 291, 291, 315, 315, 319, 319, 338, 338, 340, 340, 365, 365, 380, 380, 400, 400, 412, 412, 430, 430, 441, 441, 520, 520, 537, 537, 545, 545, 558, 558, 582, 582, 764, 764]}}, "density_of_states": {"bin_width_cm-1": 40, "percent_of_modes": [0, 1, 3, 10, 10, 10, 8, 11, 10, 8, 7, 4, 1, 9, 6, 0, 0, 0, 2, 2]}, "mean_frequency_cm-1": 334, "mean_frequency_by_element_cm-1": {"Ca": 202, "Rh": 266, "Ti": 261, "O": 402}, "debye_temperature_of_the_mean_frequency_K": 641, "widest_gap_cm-1": 162, "branch_groups": [{"branches": 48, "range_cm-1": [0, 470], "kinetic_energy_percent": {"O": 51, "Ca": 25, "Ti": 12, "Rh": 11}}, {"branches": 10, "range_cm-1": [493, 585], "kinetic_energy_percent": {"O": 94}}, {"branches": 2, "range_cm-1": [747, 770], "kinetic_energy_percent": {"O": 97}}], "zero_point_energy_meV_per_atom": 62.2, "vibrational_free_energy_meV_per_atom": {"50 K": 62, "100 K": 61, "200 K": 53, "298 K": 37, "600 K": -48, "1000 K": -217}, "vibrational_entropy_J_per_K_mol_atoms": {"50 K": 0.6, "100 K": 3.7, "200 K": 11.8, "298 K": 18.9, "600 K": 34.2, "1000 K": 46.5}, "isochoric_heat_capacity_J_per_K_mol_atoms": {"50 K": 1.9, "100 K": 7.5, "200 K": 15.9, "298 K": 19.8, "600 K": 23.4, "1000 K": 24.4}, "isochoric_specific_heat_at_298_K_J_per_g_K": 0.605, "mean_on_site_force_constant_N_per_m": {"Ca": 110, "Rh": 540, "Ti": 214, "O": 175}, "rms_displacement_along_one_axis_at_298_K_Å": {"Ca": 0.082, "Rh": 0.049, "Ti": 0.063, "O": 0.078}, "rms_displacement_along_one_axis_at_0_K_Å": {"Ca": 0.049, "Rh": 0.028, "Ti": 0.04, "O": 0.056}, "rms_displacement_by_axis_at_298_K_Å": {"Ca": {"a": 0.082, "b": 0.081, "c": 0.083}, "Rh": {"a": 0.05, "b": 0.049, "c": 0.049}, "Ti": {"a": 0.065, "b": 0.064, "c": 0.063}, "O": {"a": 0.077, "b": 0.079, "c": 0.078}}}, "structure": {"cell": {"a": 5.36, "b": 5.476, "c": 9.315, "beta": 125.03}, "sites": [["Ca", "4e", 0.2388, 0.0488, 0.7497], ["Rh", "2a", 0, 0, 0], ["Ti", "2d", 0.5, 0, 0.5], ["O", "4e", 0.1645, 0.2045, 0.458], ["O", "4e", 0.2542, 0.7101, 0.4564], ["O", "4e", 0.334, 0.0206, 0.2524]], "relaxed_in": "r²SCAN", "starting_structure": "a calculated one from the Alexandria database"}, "ground_state": {"method": "r²SCAN", "program": "dft", "energy_above_hull_meV_per_atom": 22, "magnetic_order": "ferromagnetic"}, "notes_on_the_results": {"notes": ["The zone's boundary is listed only where a wave doubles the cell. The softest mode there has 30% of its kinetic energy on Rh, 27% on O, 26% on Ca and 16% on Ti, and moves the atoms mostly along a.", "It's calculated as a metal, without LO–TO splitting, so if the real crystal has a gap, the top of each band of modes may be too low.", "The forces are those of its calculated ferromagnetic order at 0 K.", "The remaining notes are on the crystal's structure and ground state.", "The ground state leaves out spin–orbit coupling, which is strong on Rh, and can change or remove the moments, and with them the order and any gap."]}, "run_times": {"this_property": ["r²SCAN single point, 145 runs (spin-polarised): from 36 s (20 atoms, 192 k-points) to 6.6 min (40 atoms, 96 k-points) on 16 vCPUs (Intel Xeon), summing to 6.6 h.", "phonopy, phonon spectrum and thermal properties from given force constants (20 atoms): 3 s on 4 vCPUs (AMD EPYC).", "phonopy, phonon density of states from given force constants (20 atoms): 2 s on 4 vCPUs (AMD EPYC).", "phonopy, phonon dispersion from given force constants (20 atoms): 2 s on 4 vCPUs (AMD EPYC).", "Together these used 105 vCPU-hours."]}}